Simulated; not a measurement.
{"formula": "(I2)(AsF6)", "space_group": "C2/m", "property": "electric field gradients and quadrupole couplings", "method": {"name": "r²SCAN+rVV10", "program": "dft", "known_error": "In our tests on 74 crystals, 83 quadrupole couplings of various elements lay typically 10% from the measured ones, and within 25% four times in five, though small ones can be far off."}, "notes": ["The gradients are for atoms at rest. Vzz is the tensor's principal value of largest size. A coupling is the size of eQVzz/h, for the isotope's tabulated quadrupole moment Q (Stone, IAEA, INDC(NDS)-0833, 2021). A site's number counts its element's sites in the structure's order.", "Spin–orbit coupling is left out, which can move the gradients at and beside I. In our tests it moved some heavy elements' by next to nothing, and Bi's in Bi₂Se₃ by over half."], "caution": "The crystal's structure or ground state is in some doubt; see the notes after the results.", "values": {"sites": {"As": {"Vzz_1e21_V_per_m2": -1.79, "asymmetry": 0.02, "isotope": "75As", "quadrupole_coupling_size_MHz": 13.5, "highest_NQR_line_MHz": 6.74}, "I": {"Vzz_1e21_V_per_m2": -121, "asymmetry": 0.77, "Vzz_axis": "at 90° to its shortest bond (to I)", "isotope": "127I", "quadrupole_coupling_size_MHz": 2006, "highest_NQR_line_MHz": 551}, "F1": {"Vzz_1e21_V_per_m2": 20.6, "asymmetry": 0.05}, "F2": {"Vzz_1e21_V_per_m2": 19.2, "asymmetry": 0.04}, "F3": {"Vzz_1e21_V_per_m2": 20.4, "asymmetry": 0.04}, "F4": {"Vzz_1e21_V_per_m2": 18.4, "asymmetry": 0.16}}}, "structure": {"cell": {"a": 11.913, "b": 10.005, "c": 5.933, "beta": 105.22}, "sites": [["As", "4i", 0.1902, 0, 0.44], ["I", "8j", 0.0794, 0.3377, 0.8861], ["F", "4i", 0.0463, 0, 0.2855], ["F", "4i", 0.3389, 0, 0.5806], ["F", "8j", 0.1671, 0.1237, 0.6261], ["F", "8j", 0.2191, 0.1227, 0.2502]], "relaxed_in": "r²SCAN+rVV10", "starting_structure": "a calculated one from the Materials Project"}, "ground_state": {"method": "r²SCAN+rVV10", "program": "dft", "energy_above_hull_meV_per_atom": 6, "magnetic_order": "none"}, "notes_on_the_results": {"notes": ["By Löwdin's projections, I's p orbital along the axis of Vzz holds 1.98 electrons, and the two across it 1.28 each on average. These counts move charge from anions to cations, so they compare only between sites with like neighbours, and to about 0.03 electron. In our tests such counts followed large changes of a gradient, but not always those of about 10%.", "The remaining notes are on the crystal's structure and ground state.", "The crystal lies 6 meV per atom above another structure of this formula, one built by analogy with a form of SbI₂F₆, in space group P-1.", "In our tests on crystals of molecules, so narrow a gap in r²SCAN+rVV10 was typically 25 to 40% narrower than HSE06's, which may itself be too narrow."]}, "run_times": {"this_property": ["r²SCAN+rVV10 single point with electric field gradients (18 atoms, 147 k-points): 12 s on 16 vCPUs (AMD EPYC).", "r²SCAN+rVV10 single point (18 atoms, 147 k-points): 17 s on 16 vCPUs (AMD EPYC).", "Together these used 7.7 vCPU-minutes."]}}